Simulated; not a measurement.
{"material": "amorphous SiO₂/largely crystalline HfO₂ with an oxide layer of 75% Al and 25% Hg", "family": "dipole layers between amorphous silica and largely crystalline hafnia", "design": {"dopant": "Al", "codopant": "Hg", "share": 25}, "added_cations_1e14_per_cm2": {"Al": 5.44, "Hg": 1.81}, "method": "Learned potentials made this structure. NEP89 quenched the two films, and PET-MAD relaxed them, and then, with every mass set to 25 u, melted the middle of the stack at 5000 K, held it at 3200 K for 4.5 ps, cooled it to 1400 K in 9 ps and then to 100 K, and relaxed it. r²SCAN at 500 eV (PAW, Γ point, dipole correction) then relaxed it for up to 12 steps, towards 0.12 eV/Å. Atoms tagged 0 stayed where the potentials put them, and those tagged 2 moved as one body. The undoped stacks' and crystalline oxides' values were calculated beforehand in the DFT code, with the same PAW files. A threshold shift is the vacuum step of a blank, which is the same stack with a layer of HfO₂, less this stack's.", "check_against_measurements": "This method missed its check: for six elements, differences between mean shifts were 0.32 V off, where 0.25 was allowed and predicting no change gives 0.44. That supports a large change's direction, and not its size. The other quantities are unchecked. Measured with Al alone, in other stacks: +40 mV for each 10¹⁴/cm² (Suarez-Segovia et al., IEEE Electron Device Letters), and +0.12 V for 0.56 nm of its oxide (Zheng et al., IEEE Transactions on Electron Devices, 2022). No measured shift was compared for Hg.", "limits": "There is no silicon channel, gate metal or fixed charge, and the layer was put at the interface by hand. The potentials have no explicit long-range electrostatics. PET-MAD's energies favour large dipoles more than r²SCAN's do, so it probably exaggerates differences between layers. The slab's free faces can set its gap. The melt's height is fixed by an assumed volume for each oxide, which the added thickness mostly repeats.", "note": "This is one small glass. Its step scatters from glass to glass by 0.6 to 1.2 V, depending on the layer, so only the mean of many is a prediction. A state's shares are as the DFT code divides it among the atoms, and another division would give other shares.", "zero_of_the_shifts": "The blank only adds HfO₂ to HfO₂, which should shift nothing, yet its vacuum step lies 0.26 ± 0.05 V from that of the stack with no layer, for an unknown cause. So the zero of these shifts is unsure by about that much, and those from the blank were mostly more negative than the measured ones.", "threshold_shift_of_all_cells_V": {"mean": -0.363, "standard_error": 0.088, "cells": 101, "mean_from_the_stack_with_no_layer": -0.082}, "r2SCAN": {"vacuum_step_hafnia_less_silica_eV": -1.474, "slab_gap_eV": 3.527, "highest_filled_state_shares": {"Si": 0.03, "O": 0.96, "Hf": 0.0, "Al": 0.0, "Hg": 0.0}, "lowest_empty_state_shares": {"Si": 0.01, "O": 0.37, "Hf": 0.05, "Al": 0.02, "Hg": 0.55}, "threshold_shift_V": 0.069, "largest_force_left_eV_per_angstrom": 2.122, "dopants": {"Al": {"effective_coordination_number": 3.92, "oxygen_bond_angstrom": 1.766, "share_of_its_oxygens_on_Si": 0.4, "share_of_its_oxygens_on_Hf": 0.55}, "Hg": {"effective_coordination_number": 1.5, "oxygen_bond_angstrom": 2.22, "share_of_its_oxygens_on_Si": 0.33, "share_of_its_oxygens_on_Hf": 0.33}}, "Si_O_Si_bridges": 43, "oxygens_on_one_Si": 10, "O_O_bonds": 1}, "structure_from_the_learned_potentials": {"cell_angstrom": [10.5, 10.5, 29.0], "elements": "Si O Si O O Si Si O Si O O O O Si O Si O O O O Si O Si O O Si Si Si O O O O Si O O Si O O O Si O O O Si O Si O O O O O O O Si Si O O O O O O O Si Si Si O Si O O Si O O O Hf O O O Hf Hf O Hf O O O O O O O O O O Hf O O O Hf O O O Hf O O O O O Hf O O O Hf O Hf O Hf Hf O Hf O O O O O Hf Hf O Hf Hf O O O Hf O Hf Hf O O Hf O O O Hf O Hf Hf O O O O O Al Al O Al O Hg Al Al O Hg O O Al O", "tags": "0000110001101111111110100001111010101101010011010100110011100000000011001221112122121221222111111121221122212212212212111222111122122112212221111111111111111111111", "positions_angstrom": [[4.75, 7.036, 8.841], [2.42, 5.132, 6.095], [0.911, 1.338, 6.36], [9.968, 1.146, 5.591], [6.223, 2.611, 12.421], [7.247, 5.56, 9.517], [4.015, 5.354, 6.473], [6.361, 6.863, 9.051], [9.177, 10.267, 6.024], [10.308, 8.103, 10.101], [5.216, 0.094, 13.227], [8.077, 5.046, 8.194], [0.427, 4.413, 12.476], [3.759, 9.92, 13.07], [6.388, 4.307, 10.166], [10.186, 8.409, 11.707], [2.452, 4.192, 10.809], [8.607, 8.303, 12.035], [4.534, 0.215, 9.435], [2.168, 8.951, 9.347], [1.485, 4.653, 9.584], [4.184, 5.686, 8.082], [3.62, 9.402, 10.016], [8.884, 2.545, 8.306], [4.571, 6.675, 5.685], [6.017, 2.934, 6.448], [1.333, 4.062, 6.689], [6.89, 2.999, 11.031], [0.511, 7.388, 12.629], [6.353, 7.132, 12.447], [3.3, 9.834, 11.525], [9.097, 10.41, 7.664], [10.027, 3.483, 11.41], [2.568, 8.235, 5.704], [2.68, 2.865, 13.191], [8.727, 3.839, 7.333], [0.07, 9.946, 12.047], [9.465, 0.685, 10.048], [7.56, 3.459, 6.243], [7.882, 6.847, 12.149], [10.188, 4.301, 6.695], [3.223, 1.576, 15.743], [1.618, 2.688, 5.854], [0.97, 7.788, 9.057], [1.458, 6.25, 9.285], [9.622, 0.701, 11.67], [4.386, 8.223, 7.781], [0.052, 2.032, 11.879], [6.209, 0.022, 7.7], [6.755, 1.631, 10.084], [0.701, 8.116, 7.522], [10.209, 9.089, 5.504], [0.008, 4.1, 9.994], [2.201, 4.198, 12.425], [6.171, 10.5, 6.07], [0.667, 1.459, 7.96], [8.179, 6.118, 10.701], [2.653, 5.57, 13.053], [4.29, 7.862, 10.159], [5.818, 1.536, 5.608], [7.659, 10.104, 5.494], [1.819, 3.884, 8.21], [4.148, 8.184, 6.158], [5.887, 1.155, 8.81], [1.2, 8.951, 6.218], [4.926, 4.071, 6.055], [9.696, 1.158, 8.55], [5.078, 9.391, 5.569], [8.674, 5.967, 13.257], [2.315, 1.777, 14.403], [1.77, 10.483, 6.23], [5.759, 2.565, 8.019], [2.789, 4.33, 15.79], [4.352, 2.571, 23.082], [0.352, 9.575, 21.493], [5.497, 4.335, 17.518], [0.66, 5.566, 14.898], [3.03, 1.2, 17.684], [7.018, 7.821, 21.979], [4.077, 6.295, 16.736], [4.354, 6.07, 23.081], [3.209, 0.822, 23.504], [7.736, 4.713, 16.066], [5.651, 7.82, 23.451], [7.365, 2.274, 17.734], [0.354, 6.073, 21.493], [5.602, 9.574, 21.495], [9.575, 8.616, 18.551], [0.399, 4.321, 23.448], [8.128, 2.571, 21.69], [8.13, 6.071, 21.688], [0.762, 3.938, 16.174], [3.103, 6.024, 19.055], [7.316, 9.945, 17.336], [9.598, 0.667, 19.605], [3.422, 4.509, 17.827], [7.125, 1.047, 15.02], [1.816, 0.954, 19.894], [8.458, 4.321, 23.501], [0.833, 5.959, 19.307], [5.599, 2.572, 21.495], [3.21, 7.822, 23.503], [9.864, 3.365, 17.678], [1.542, 7.889, 19.662], [0.349, 2.57, 21.491], [9.603, 2.57, 23.078], [3.207, 4.322, 23.506], [1.212, 5.523, 17.448], [5.649, 4.32, 23.451], [9.606, 9.57, 23.082], [6.744, 0.822, 19.907], [9.603, 6.07, 23.078], [0.402, 0.822, 23.45], [8.049, 4.171, 17.916], [1.767, 4.321, 21.977], [2.88, 9.572, 21.691], [3.211, 7.778, 17.931], [5.602, 6.071, 21.494], [0.734, 0.769, 17.695], [2.557, 9.713, 18.085], [4.946, 8.562, 17.911], [8.46, 0.823, 23.506], [4.354, 9.572, 23.08], [7.017, 0.821, 21.98], [1.874, 2.956, 17.673], [0.749, 9.797, 19.145], [2.847, 6.166, 14.973], [4.893, 5.879, 14.423], [2.877, 2.572, 21.693], [2.881, 6.07, 21.691], [5.815, 2.502, 19.21], [5.65, 0.823, 23.453], [1.766, 0.821, 21.976], [6.053, 5.753, 16.09], [7.04, 4.053, 19.722], [8.129, 9.572, 21.697], [1.768, 7.821, 21.977], [5.104, 1.099, 17.588], [8.46, 7.818, 23.505], [0.401, 7.823, 23.449], [7.016, 4.321, 21.977], [1.29, 4.139, 19.891], [8.038, 9.957, 19.299], [0.425, 2.309, 19.156], [0.857, 2.315, 14.926], [6.222, 7.859, 15.335], [3.879, 8.401, 13.696], [8.266, 0.714, 12.542], [8.449, 3.388, 11.358], [10.394, 5.944, 13.392], [6.366, 8.474, 16.97], [7.416, 8.091, 19.853], [6.629, 1.033, 16.716], [2.235, 7.846, 16.049], [0.733, 9.186, 15.483], [8.411, 7.222, 18.717], [6.634, 1.109, 13.258], [3.873, 2.804, 18.976], [9.119, 0.042, 15.012], [2.505, 0.272, 13.751], [7.209, 6.956, 17.459], [5.379, 7.493, 13.803], [9.29, 5.743, 18.869]]}, "structure_after_r2SCAN": {"cell_angstrom": [10.5, 10.5, 29.0], "elements": "Si O Si O O Si Si O Si O O O O Si O Si O O O O Si O Si O O Si Si Si O O O O Si O O Si O O O Si O O O Si O Si O O O O O O O Si Si O O O O O O O Si Si Si O Si O O Si O O O Hf O O O Hf Hf O Hf O O O O O O O O O O Hf O O O Hf O O O Hf O O O O O Hf O O O Hf O Hf O Hf Hf O Hf O O O O O Hf Hf O Hf Hf O O O Hf O Hf Hf O O Hf O O O Hf O Hf Hf O O O O O Al Al O Al O Hg Al Al O Hg O O Al O", "tags": "0000110001101111111110100001111010101101010011010100110011100000000011001221112122121221222111111121221122212212212212111222111122122112212221111111111111111111111", "positions_angstrom": [[4.75, 7.036, 8.841], [2.42, 5.132, 6.095], [0.911, 1.338, 6.36], [9.968, 1.146, 5.591], [6.247, 2.772, 12.41], [7.27, 5.595, 9.485], [4.015, 5.354, 6.473], [6.361, 6.863, 9.051], [9.177, 10.267, 6.024], [10.319, 8.168, 10.092], [5.271, 0.261, 13.191], [8.077, 5.046, 8.194], [0.48, 4.521, 12.451], [3.817, 10.056, 13.043], [6.4, 4.378, 10.159], [10.252, 8.522, 11.675], [2.49, 4.253, 10.765], [8.682, 8.419, 12.017], [4.539, 0.218, 9.429], [2.164, 8.95, 9.38], [1.488, 4.669, 9.55], [4.184, 5.686, 8.082], [3.625, 9.411, 10.006], [8.884, 2.545, 8.306], [4.571, 6.675, 5.685], [6.017, 2.934, 6.448], [1.333, 4.062, 6.689], [6.899, 3.069, 10.985], [0.595, 7.511, 12.602], [6.428, 7.309, 12.278], [3.326, 9.935, 11.506], [9.097, 10.41, 7.664], [10.042, 3.547, 11.405], [2.568, 8.235, 5.704], [2.745, 3.02, 13.152], [8.727, 3.839, 7.333], [0.134, 10.048, 12.05], [9.479, 0.724, 10.065], [7.56, 3.459, 6.243], [7.952, 6.964, 12.034], [10.188, 4.301, 6.695], [3.527, 1.961, 15.667], [1.618, 2.688, 5.854], [0.97, 7.788, 9.057], [1.428, 6.258, 9.284], [9.657, 0.782, 11.662], [4.386, 8.223, 7.781], [0.07, 2.117, 11.915], [6.209, 0.022, 7.7], [6.736, 1.666, 10.103], [0.701, 8.116, 7.522], [10.209, 9.089, 5.504], [0.028, 4.11, 9.989], [2.241, 4.337, 12.362], [6.171, 10.5, 6.07], [0.667, 1.459, 7.96], [8.25, 6.194, 10.626], [2.733, 5.69, 12.998], [4.287, 7.87, 10.162], [5.818, 1.536, 5.608], [7.659, 10.104, 5.494], [1.819, 3.884, 8.21], [4.148, 8.184, 6.158], [5.887, 1.155, 8.81], [1.2, 8.951, 6.218], [4.926, 4.071, 6.055], [9.696, 1.158, 8.55], [5.078, 9.391, 5.569], [8.719, 6.091, 13.176], [2.495, 1.966, 14.389], [1.77, 10.483, 6.23], [5.759, 2.565, 8.019], [2.949, 4.65, 15.764], [4.607, 3.09, 22.981], [0.607, 10.093, 21.393], [5.695, 4.742, 17.462], [0.751, 5.765, 14.845], [3.395, 1.577, 17.602], [7.273, 8.34, 21.878], [4.258, 6.738, 16.658], [4.61, 6.588, 22.98], [3.464, 1.34, 23.403], [7.988, 5.186, 15.997], [5.906, 8.338, 23.351], [7.597, 2.728, 17.644], [0.609, 6.592, 21.392], [5.858, 10.092, 21.394], [9.73, 8.935, 18.786], [0.654, 4.84, 23.348], [8.383, 3.09, 21.589], [8.386, 6.59, 21.588], [0.932, 4.209, 16.109], [3.246, 6.492, 18.884], [7.401, 10.301, 17.274], [9.791, 1.196, 19.196], [3.618, 4.935, 17.736], [7.193, 1.358, 14.959], [1.968, 1.382, 19.716], [8.714, 4.84, 23.4], [1.006, 6.463, 19.207], [5.855, 3.091, 21.394], [3.465, 8.341, 23.402], [10.083, 3.786, 17.708], [1.878, 8.37, 19.522], [0.604, 3.089, 21.39], [9.859, 3.089, 22.977], [3.463, 4.84, 23.405], [1.422, 5.82, 17.394], [5.905, 4.839, 23.35], [9.862, 10.089, 22.981], [7.06, 1.337, 19.819], [9.858, 6.589, 22.978], [0.657, 1.341, 23.35], [8.283, 4.622, 17.843], [2.022, 4.84, 21.877], [3.135, 10.091, 21.59], [3.255, 8.246, 17.675], [5.858, 6.589, 21.393], [-0.018, 0.95, 17.97], [2.203, 10.364, 17.649], [4.87, 9.235, 17.588], [8.716, 1.342, 23.405], [4.609, 10.09, 22.979], [7.272, 1.34, 21.879], [2.029, 3.148, 17.622], [0.928, 10.121, 19.241], [3.034, 6.429, 14.853], [5.073, 6.133, 14.349], [3.132, 3.091, 21.592], [3.136, 6.589, 21.591], [6.052, 3.018, 19.148], [5.905, 1.342, 23.352], [2.022, 1.339, 21.876], [6.259, 6.128, 16.005], [7.27, 4.566, 19.64], [8.384, 10.09, 21.597], [2.024, 8.34, 21.876], [5.39, 1.547, 17.587], [8.715, 8.337, 23.404], [0.656, 8.341, 23.349], [7.271, 4.84, 21.876], [1.54, 4.685, 19.811], [8.109, 10.314, 19.17], [0.715, 2.937, 19.207], [1.069, 2.479, 15.045], [6.33, 8.205, 15.205], [3.947, 8.538, 13.636], [8.292, 0.799, 12.544], [8.467, 3.435, 11.326], [10.44, 6.078, 13.338], [6.384, 8.883, 16.821], [7.423, 8.546, 19.724], [6.861, 1.457, 16.665], [2.295, 8.103, 15.877], [0.664, 9.222, 15.204], [8.475, 7.605, 18.696], [6.657, 1.306, 13.232], [4.086, 3.239, 18.873], [9.046, 0.074, 14.769], [2.627, 0.436, 13.811], [7.258, 7.405, 17.415], [5.519, 7.712, 13.66], [9.467, 6.198, 18.754]]}, "run_times": ["melt and quench of 2 cells with the learned potential PET-MAD, 64 runs (163 atoms): 2,232 to 5,127 s each on 4 vCPUs (AMD EPYC, Intel Xeon).", "r²SCAN relaxation, 123 runs (163 atoms): 96 to 1,731 s each on 16 vCPUs (AMD EPYC, Intel Xeon).", "HSE06 single point, 3 runs (163 atoms): 412 to 767 s each on 16 vCPUs (AMD EPYC, Intel Xeon)."]}